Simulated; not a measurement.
{"formula": "TlCeBr6", "space_group": "R-3", "property": "band gap", "method": {"name": "HSE06, without phonons or spin–orbit coupling", "program": "dft", "known_error": "We have no test on such magnets, and in our tests on 44 magnetic insulators of 3d metals HSE06 missed the measured gap by 0.7 eV on average."}, "notes": ["The least direct gap is taken within one spin.", "Spin–orbit coupling, which is left out, may narrow or close this gap.", "In our tests on 202 insulators with thallium, it took 0.15 eV off the gap in the median, and up to 1.0.", "HSE06's band edges were sought on its k-mesh, at points where the ground state's bands lie at or near their edges, and where its own levels pointed to a narrower gap. So a place that symmetry doesn't fix is usually taken from those bands, and is only rough.", "HSE06 with spin–orbit coupling isn't set up here for magnets.", "Coordinates of k are in the reciprocal axes of the conventional cell.", "The remaining notes are on the crystal's structure and ground state.", "r²SCAN leaves the 4f electron of trivalent Ce at the Fermi level, which can make an insulator a metal. A partly filled 4f shell has several states in r²SCAN, and a calculation can end in one that is up to 0.1 eV per atom above the lowest.", "Without a U, r²SCAN+rVV10 can turn an insulating oxide or halide with moments into a metal.", "r²SCAN+rVV10 can give a metal moments that are too large, or that the real one lacks, and can choose the wrong order."], "caution": "Some of these results are doubtful; see the notes after them.", "values": {"band_gap_eV": 0.64, "gap_type": "indirect", "valence_top_at": "near k = (0.25, 0.25, 0)", "conduction_bottom_at": "zone-boundary point k = (0, 0.5, 1)", "least_direct_gap_eV": 0.69, "least_direct_gap_at": "zone-boundary point k = (0, 0.5, 1)", "band_gap_with_spin_orbit_eV": null, "sizes_of_the_largest_moments_within_atomic_spheres_μB": {"Ce": 0.95}}, "structure": {"cell": {"a": 6.9, "c": 19.37}, "sites": [["Tl", "3a", 0, 0, 0], ["Ce", "3b", 0, 0, 0.5], ["Br", "18f", -0.0101, 0.3427, 0.0843]], "relaxed_in": "r²SCAN+rVV10", "starting_structure": "a calculated one from the Alexandria database"}, "ground_state": {"method": "r²SCAN+rVV10", "program": "dft", "energy_above_hull_meV_per_atom": 88, "band_gap_eV": 0.0, "band_gap_with_spin_orbit_eV": 0.0, "magnetic_order": "ferromagnetic", "kind_of_order_is_decided_in_this_method": false}, "notes_on_the_results": {"notes": ["Both edges belong to the majority spin.", "HSE06's state is the lower of two that were found with the d or f orbitals filled differently, by 39 meV per atom.", "The structure was relaxed as a metal's, since r²SCAN+rVV10 leaves it no gap.", "The remaining notes are on the crystal's structure and ground state.", "The magnetic order is undecided, since the lowest states are too close to rank with confidence."]}, "run_times": {"this_property": ["HSE06 single point with band energies (8 atoms, 4×4×4 k-mesh, bands at 4 k-points, spin-polarised): 9.0 min on 16 vCPUs (Intel Xeon).", "HSE06 single point with band energies, 2 runs (8 atoms, 4×4×4 k-mesh, spin-polarised): 2.1 min (bands at 4 k-points) and 2.6 min (bands at 7 k-points) on 32 vCPUs (Intel Xeon).", "PBEsol+U single point, 2 runs (8 atoms, 16 k-points, spin-polarised): 29 to 30 s each on 4 vCPUs (Intel Xeon).", "PBEsol+U search for the lowest filling of the orbitals (8 atoms, 16 k-points, spin-polarised, light settings): 20 s on 4 vCPUs (Intel Xeon).", "Together these used 5.0 vCPU-hours."]}}